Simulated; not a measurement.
{"formula": "La7Y2", "space_group": "P-62m", "property": "plasma frequency and Fermi velocity", "method": {"name": "r²SCAN", "program": "The DFT code and BoltzTraP2 26.3.1", "known_error": "In our tests on 28 metals, its plasma frequencies missed the measured ones by 13% in the median and were mostly too high, most of all in the magnets Fe and FeSn, at 1.7 and 2.6 times the measured."}, "notes": ["BoltzTraP2 interpolated the bands from 759 irreducible k-points. The sums over the Fermi surface are at 300 K, without spin–orbit coupling. The plasma frequency is Drude's, unscreened. All electrons are taken to have one mean free path λ, which isn't calculated. Correlations that make electrons heavier are left out.", "These are the figures of the magnetic order that is given, and can change much with that order."], "caution": "The crystal's structure or ground state is in some doubt; see the notes after the results.", "values": {"plasma_frequency_eV": 2.01, "rms_fermi_velocity_1e5_m_per_s": 2.1, "resistivity_times_mean_free_path_1e-16_ohm_m2": 28.2, "lowest_plasma_frequency_eV": 1.56, "highest_plasma_frequency_eV": 2.69, "resistivity_times_mean_free_path_along_best_axis_1e-16_ohm_m2": 16.8, "resistivity_times_mean_free_path_along_worst_axis_1e-16_ohm_m2": 42.7, "spin_polarisation_of_current_percent": 13}, "structure": {"cell": {"a": 10.255, "c": 3.667}, "sites": [["La", "1a", 0, 0, 0], ["La", "3f", 0.3649, 0, 0], ["La", "3g", 0.6951, 0, 0.5], ["Y", "2d", "1/3", "2/3", 0.5]], "relaxed_in": "r²SCAN", "starting_structure": "a calculated one from the Alexandria database"}, "ground_state": {"method": "r²SCAN", "program": "dft", "energy_above_hull_meV_per_atom": 36, "magnetic_order": "ferrimagnetic", "kind_of_order_is_decided_in_this_method": false}, "notes_on_the_results": {"notes": ["The plasma frequency is 1.56 eV in the ab plane and 2.69 along c, with a root mean square of 2.01.", "The resistivity times λ is 42.7 × 10⁻¹⁶ Ω m² in the ab plane and 16.8 along c, with a harmonic mean of 28.2.", "The mean plasma frequency is 1.51 eV for the majority spin and 1.32 eV for the minority spin, which add in squares. In these sums the two spins have 0.67 and 0.63 states per eV and atom, with root-mean-square velocities of 2.20 and 1.98 × 10⁵ m/s. With one relaxation time, the current's spin polarisation is 13%, in favour of the majority spin.", "The remaining notes are on the crystal's structure and ground state.", "Another structure of this formula, one from Alexandria in space group P-31m, lies 19 meV per atom below the crystal.", "The magnetic order is undecided, since most of the net moment is that of La spins, alone or in chains or layers, on which the other spins' couplings largely cancel, and no order was obtained that differs only in that these alternate. DFT often gives a metal weak moments that the real one lacks, so this one's may not be real.", "In its magnetic order, a distortion shifts atoms by up to 0.03 Å, which is averaged out in the structure that is given."]}, "run_times": {"this_property": ["r²SCAN single point with band energies, 7 runs (9 atoms, 350 k-points, spin-polarised): from 93 s (bands at 120 k-points) to 4.6 min (bands at 320 k-points) on 16 vCPUs (Intel Xeon), summing to 20 min.", "BoltzTraP2, band interpolation and Boltzmann transport, 4 runs (9 atoms): from 3 s (21 bands, 120 irreducible k-points) to 9 s (22 bands, 759 irreducible k-points) on 4 vCPUs (AMD EPYC), summing to 23 s.", "Together these used 5.5 vCPU-hours."]}}